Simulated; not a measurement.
{"formula": "Na4FeH6", "space_group": "P4/mnc", "property": "refractive index and optical absorption", "method": {"name": "r²SCAN by independent particles, moved to HSE06's gap, without excitons, local fields, phonons or spin–orbit coupling", "program": "dft"}, "notes": ["The onsets share the error of HSE06's gap. In our tests on eight compounds of Cr, Fe, Co or Ni without moments, HSE06's gap was always wider than the measured one, by 0.5 to 2.3 eV, about as much as it lay above plain r²SCAN's.", "The remaining notes are on the crystal's structure and ground state.", "The gap in r²SCAN is typically 20 to 30% too narrow, by our tests.", "r²SCAN puts the magnetic metals Cr, Fe and Co too low in energy beside many of their compounds, so this crystal's energy above the hull may be too high."], "caution": "Some of these results are doubtful; see the notes after them.", "values": {"refractive_index_at_long_wavelengths": 1.7, "electronic_permittivity": 2.9, "refractive_index_at_589_nm": 1.75, "refractive_index_at_589_nm_by_polarisation": {"across c": 1.76, "along c": 1.74}, "birefringence_at_long_wavelengths": 0.015, "birefringence_at_589_nm": 0.019, "abbe_number": 21, "onset_of_direct_absorption_at_1_per_μm_eV": 3.63, "onset_above_band_gap_eV": 0.3, "onset_of_direct_absorption_at_10_per_μm_eV": 5.43, "direct_absorption_at_589_nm_per_μm": 0, "efficiency_of_an_ideal_solar_cell_0.5_μm_thick_by_direct_absorption_percent": 0.9}, "structure": {"cell": {"a": 6.403, "c": 6.613}, "sites": [["Na", "8g", 0.1943, 0.6943, 0.25], ["Fe", "2a", 0, 0, 0], ["H", "4e", 0, 0, 0.2471], ["H", "8h", 0.0556, 0.2516, 0]], "relaxed_in": "r²SCAN", "starting_structure": "a calculated one from the Alexandria database"}, "ground_state": {"method": "r²SCAN", "program": "dft", "energy_above_hull_meV_per_atom": 27, "magnetic_order": "none"}, "notes_on_the_results": {"notes": ["The shift to HSE06's gap, of 1.65 eV, is probably set by d or f levels. It would then be false for the other transitions, and this spectrum far from the real one.", "Every transition is moved up by 1.65 eV, which makes the least direct gap 3.35 eV, as in HSE06. That is also its band gap, to within 0.02 eV.", "The transition across r²SCAN's least direct gap, at Γ, is forbidden or nearly so: its Kane energy 2|p|²/m is under 0.01 eV. The first transition at that point whose mean Kane energy is 1 eV or more lies 2.87 eV higher.", "The polarisations' onsets lie close together: their spread, from where one reaches 1 per μm to where all do, is 0.02 eV.", "Up to 10 eV, the mean ε₂, smoothed by 0.1 eV, has peaks of 0.72 at 4.0 eV, 9.2 at 6.8 eV and 4.2 at 8.4 eV.", "If this gap lies between the filled and the empty d levels of Fe, HSE06 may overstate it, since in pyrite it sets such levels over 1 eV farther apart than GW does (Zhang and Jiang, 2021, Front. Chem. 9, 747972). The onsets would then be too high, and the index too low.", "The remaining notes are on the crystal's structure and ground state.", "Another structure of this formula, one built by analogy with a form of Na₄RuH₆, in space group R-3c, lies 17 meV per atom below the crystal."], "on_the_method": {"known_error": "In our test on pyrite, in which so large a shift was set by d levels, this method put the edge of absorption over 1 eV too high."}}, "run_times": {"this_property": ["HSE06 single point with band energies (22 atoms, 32 k-points, bands at 2 k-points): 11 s on 16 vCPUs (AMD EPYC).", "r²SCAN single point with independent-particle optics (22 atoms, 54 k-points, 129 bands, k·p interpolation between the k-points): 62 s on 4 vCPUs (Intel Xeon).", "r²SCAN single point with independent-particle optics (22 atoms, 54 k-points, 1 k-point for the optics, 41 empty bands): 16 s on 4 vCPUs (Intel Xeon).", "Together these used 8.1 vCPU-minutes."]}}